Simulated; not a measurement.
{"material": "amorphous Al₀.₈Sc₀.₂O₀.₉₁N₀.₃₉ on GaN", "family": "amorphous insulators on GaN and silicon carbide", "design": {"channel": "GaN", "host": "Al", "guest": "Sc", "share": 0.2, "nitrogen": 0.3}, "what": "one cell of amorphous Al₀.₈Sc₀.₂O₀.₉₁N₀.₃₉", "formula": "Al44Sc11N21O51", "method": "Quenched from the melt with the learned potential PET-MAD, which also gave the vibrations, and relaxed with its cell in r²SCAN (our DFT code). The gap with vibrations is from one snapshot, so its difference from the gap at rest is noisy. A gap is at Γ. It passes over one filled level for every 20 anions, and up to as many empty ones that are spread over fewer than ten atoms. The optical permittivity is from r²SCAN in VASP.", "check_against_measurements": {"summary": "Barriers for holes were compared with 18 photoemission values from three groups, mostly of simple oxides on GaN. A change of insulator within one group's values was 0.63 eV off, against 1.03 eV for predicting no change, but among the metal oxides alone it was hardly better than predicting no change. Barriers for electrons failed the same check (1.6 eV off, no better than no change), and oxynitrides, the interface's own dipole and the other properties are unchecked.", "properties": {"barrier for holes": {"bar": "missed, with an error in a change of 0.63 eV, where 0.5 was allowed and predicting no change gives 1.03", "least_change_taken_as_resolved": "0.65 eV"}}, "failed": {"barrier for electrons": "an error in a change of 1.63 eV, against a bar of 0.50 and 1.60 for predicting no change"}}, "known_limit": "Against 12 measured cases on GaN and SiC, ten of this method's conduction edges were within about 0.8 eV, as often high as low. MgO's was about 3 eV too low, and that of an oxide of Al and Ti 1.5 eV too high. So a change in the barrier for electrons between insulators was no better than predicting none.", "caveats": ["By our own rule, a cell is partly crystallised if its cations' strongest Bragg peak is over half a perfect crystal's. Glassy ones have 0.15 to 0.4 of it, and some lie between.", "The hybrid's gaps of these glasses can miss those of real films by about 2 eV either way. Silica's is 9.9 eV against a measured 8.9 (Afanas'ev and Stesmans, 2000), and MgO's barriers on GaN are 2.3 eV for holes and 0.1 for electrons, against a measured 1.2 and 2.8 (Supardan and colleagues, 2019)."], "quench_ps": 13.8, "partly_crystallised": false, "gap_ev": {"r2scan": 3.603, "hse06": 4.493, "dielectric_dependent_pbe0": 5.548, "dielectric_dependent_pbe0_with_vibrations": 5.292}, "cations": {"Al": {"anions_around": 4.295, "median_bond_angstrom": 1.843}, "Sc": {"anions_around": 6.0, "median_bond_angstrom": 2.179}}, "largest_force_left_ev_angstrom": 0.031, "structure_from_learned_potential": {"lattice_angstrom": [[11.441, 0.0, 0.0], [0.0, 11.441, 0.0], [0.0, 0.0, 11.441]], "sites_fractional": [["Sc", 0.9003, 0.4895, 0.1033], ["O", 0.0422, 0.6375, 0.1061], ["N", 0.6411, 0.7815, 0.9362], ["O", 0.2296, 0.3952, 0.9201], ["N", 0.5445, 0.5268, 0.2171], ["O", 0.3717, 0.5409, 0.6574], ["O", 0.2714, 0.4936, 0.1368], ["Al", 0.4288, 0.4129, 0.1792], ["N", 0.9737, 0.9582, 0.411], ["Sc", 0.4962, 0.1554, 0.6588], ["O", 0.9673, 0.721, 0.3682], ["N", 0.9911, 0.7346, 0.8794], ["N", 0.9252, 0.1059, 0.2094], ["N", 0.7737, 0.0821, 0.878], ["Al", 0.9684, 0.8511, 0.2881], ["O", 0.0218, 0.4397, 0.9968], ["Al", 0.7955, 0.1924, 0.5864], ["Al", 0.276, 0.0741, 0.5345], ["Sc", 0.0794, 0.5695, 0.8932], ["Al", 0.6236, 0.3551, 0.506], ["O", 0.784, 0.6058, 0.0324], ["Al", 0.7114, 0.5637, 0.5664], ["Al", 0.1727, 0.6095, 0.179], ["Al", 0.644, 0.068, 0.9719], ["Al", 0.1484, 0.967, 0.3684], ["Sc", 0.5995, 0.52, 0.0193], ["Al", 0.9436, 0.2595, 0.1687], ["Sc", 0.1731, 0.3642, 0.2367], ["O", 0.5327, 0.5591, 0.843], ["Al", 0.5771, 0.7761, 0.4649], ["Al", 0.967, 0.838, 0.759], ["Al", 0.7252, 0.4363, 0.7454], ["Sc", 0.9442, 0.5354, 0.3709], ["O", 0.7157, 0.3965, 0.89], ["Al", 0.7832, 0.2636, 0.9439], ["Sc", 0.5733, 0.1418, 0.3899], ["Al", 0.5108, 0.7043, 0.8956], ["N", 0.8785, 0.8352, 0.1584], ["O", 0.766, 0.5866, 0.7235], ["O", 0.5859, 0.9927, 0.7222], ["Al", 0.8496, 0.9897, 0.1199], ["N", 0.8099, 0.0334, 0.6141], ["Al", 0.9362, 0.0797, 0.8771], ["N", 0.474, 0.7563, 0.3437], ["Sc", 0.0243, 0.8038, 0.0369], ["O", 0.4591, 0.0694, 0.2764], ["Al", 0.0906, 0.0752, 0.1224], ["N", 0.6127, 0.4493, 0.6326], ["O", 0.9833, 0.0073, 0.0154], ["N", 0.6379, 0.2024, 0.5541], ["Al", 0.4806, 0.4638, 0.7247], ["Al", 0.1531, 0.7866, 0.5708], ["O", 0.2718, 0.9849, 0.8601], ["Al", 0.5839, 0.8719, 0.0609], ["Al", 0.3717, 0.3069, 0.4081], ["N", 0.0216, 0.9928, 0.7669], ["O", 0.6287, 0.2182, 0.9874], ["N", 0.4464, 0.3065, 0.774], ["O", 0.6964, 0.989, 0.0941], ["Al", 0.3279, 0.5066, 0.9853], ["O", 0.798, 0.5879, 0.2566], ["O", 0.1026, 0.9122, 0.2243], ["Al", 0.5028, 0.2856, 0.9341], ["Al", 0.3027, 0.2789, 0.8519], ["O", 0.9206, 0.1878, 0.4877], ["O", 0.1278, 0.5374, 0.307], ["O", 0.2195, 0.1056, 0.3717], ["Sc", 0.7826, 0.7047, 0.8661], ["Al", 0.3533, 0.6818, 0.6167], ["Al", 0.952, 0.3469, 0.7621], ["Sc", 0.2547, 0.7958, 0.8665], ["O", 0.5657, 0.9484, 0.4419], ["O", 0.739, 0.0724, 0.3712], ["O", 0.8547, 0.6083, 0.5242], ["O", 0.9678, 0.3911, 0.2541], ["Al", 0.319, 0.7473, 0.3619], ["O", 0.4823, 0.7766, 0.5963], ["O", 0.3821, 0.1902, 0.954], ["Al", 0.2662, 0.8761, 0.1587], ["O", 0.1773, 0.9318, 0.5187], ["Al", 0.8929, 0.0933, 0.3643], ["O", 0.4572, 0.6486, 0.0369], ["O", 0.2523, 0.6212, 0.9125], ["Al", 0.662, 0.5375, 0.3281], ["O", 0.8112, 0.8477, 0.7669], ["O", 0.7315, 0.437, 0.4286], ["O", 0.4411, 0.8617, 0.1483], ["Al", 0.3196, 0.13, 0.2397], ["O", 0.1654, 0.1236, 0.6305], ["Al", 0.0924, 0.3006, 0.9609], ["O", 0.3905, 0.1846, 0.5055], ["N", 0.249, 0.681, 0.4853], ["Al", 0.1894, 0.5343, 0.4535], ["N", 0.9486, 0.2441, 0.8828], ["O", 0.8236, 0.3219, 0.6789], ["Al", 0.4619, 0.9156, 0.3046], ["O", 0.5066, 0.9961, 0.9784], ["O", 0.2428, 0.7674, 0.6928], ["N", 0.0049, 0.4907, 0.7514], ["O", 0.8283, 0.3208, 0.0849], ["O", 0.4244, 0.8034, 0.8185], ["N", 0.3411, 0.2901, 0.2477], ["O", 0.3799, 0.0111, 0.6373], ["O", 0.2665, 0.72, 0.2187], ["O", 0.1711, 0.1999, 0.852], ["Al", 0.8894, 0.7644, 0.4975], ["Al", 0.3536, 0.0434, 0.9818], ["N", 0.001, 0.7587, 0.6173], ["Al", 0.9756, 0.588, 0.6308], ["Al", 0.4654, 0.8973, 0.6989], ["O", 0.6285, 0.6292, 0.4552], ["Al", 0.7196, 0.9739, 0.492], ["O", 0.2621, 0.4043, 0.4366], ["N", 0.4592, 0.4098, 0.0205], ["N", 0.2598, 0.0396, 0.1185], ["Al", 0.7404, 0.9843, 0.7503], ["O", 0.7431, 0.8214, 0.4864], ["O", 0.6357, 0.7628, 0.172], ["Sc", 0.0012, 0.0405, 0.5791], ["N", 0.0974, 0.2404, 0.1133], ["Al", 0.4967, 0.6898, 0.1927], ["Al", 0.7769, 0.7104, 0.1545], ["O", 0.2982, 0.9016, 0.3289], ["O", 0.5249, 0.3267, 0.3912], ["Al", 0.1669, 0.0646, 0.7765], ["O", 0.0513, 0.5183, 0.5142], ["O", 0.1969, 0.8272, 0.028]]}, "structure_after_r2scan": {"lattice_angstrom": [[11.091, -0.108, 0.145], [-0.108, 11.375, -0.145], [0.145, -0.145, 11.779]], "sites_fractional": [["Sc", 0.9086, 0.4905, 0.103], ["O", 0.0495, 0.6357, 0.1093], ["N", 0.6294, 0.7571, 0.9376], ["O", 0.2402, 0.4015, 0.9132], ["N", 0.529, 0.5326, 0.2223], ["O", 0.363, 0.5317, 0.6393], ["O", 0.2707, 0.4854, 0.1292], ["Al", 0.4229, 0.4129, 0.1687], ["N", 0.9773, 0.9539, 0.4081], ["Sc", 0.4982, 0.1586, 0.6536], ["O", 0.9457, 0.7115, 0.3756], ["N", 0.0161, 0.7475, 0.8807], ["N", 0.9374, 0.1053, 0.2104], ["N", 0.7733, 0.0823, 0.8768], ["Al", 0.968, 0.8365, 0.2945], ["O", 0.0206, 0.4465, 0.9827], ["Al", 0.804, 0.195, 0.5823], ["Al", 0.2749, 0.0796, 0.5323], ["Sc", 0.0885, 0.5711, 0.8842], ["Al", 0.6332, 0.3607, 0.5015], ["O", 0.7946, 0.607, 0.0335], ["Al", 0.6899, 0.5834, 0.5936], ["Al", 0.182, 0.6061, 0.179], ["Al", 0.6455, 0.0633, 0.9788], ["Al", 0.1502, 0.9607, 0.3676], ["Sc", 0.5979, 0.5531, 0.0413], ["Al", 0.9408, 0.2605, 0.1655], ["Sc", 0.1727, 0.3674, 0.2378], ["O", 0.4818, 0.552, 0.8416], ["Al", 0.5748, 0.7743, 0.4707], ["Al", 0.9715, 0.8395, 0.7615], ["Al", 0.7197, 0.4265, 0.7419], ["Sc", 0.9143, 0.5216, 0.3774], ["O", 0.6945, 0.3692, 0.8756], ["Al", 0.7847, 0.2563, 0.9409], ["Sc", 0.5789, 0.1474, 0.3889], ["Al", 0.4866, 0.6998, 0.8909], ["N", 0.8811, 0.8329, 0.165], ["O", 0.7442, 0.5857, 0.7436], ["O", 0.5835, 0.995, 0.7175], ["Al", 0.8567, 0.986, 0.1246], ["N", 0.8118, 0.0365, 0.6153], ["Al", 0.9412, 0.0799, 0.8752], ["N", 0.4839, 0.7629, 0.3475], ["Sc", 0.0356, 0.8003, 0.0475], ["O", 0.4659, 0.0723, 0.2763], ["Al", 0.0945, 0.0916, 0.1109], ["N", 0.6093, 0.448, 0.6311], ["O", 0.9856, 0.0103, 0.0138], ["N", 0.6451, 0.2074, 0.5474], ["Al", 0.4648, 0.4574, 0.7176], ["Al", 0.1535, 0.7914, 0.571], ["O", 0.2709, 0.9897, 0.8641], ["Al", 0.5812, 0.8607, 0.0587], ["Al", 0.3713, 0.3111, 0.4046], ["N", 0.0268, 0.994, 0.7635], ["O", 0.6341, 0.2117, 0.0053], ["N", 0.4538, 0.3011, 0.7711], ["O", 0.7024, 0.9768, 0.0883], ["Al", 0.3479, 0.5157, 0.9696], ["O", 0.7875, 0.5854, 0.2542], ["O", 0.1143, 0.8733, 0.2368], ["Al", 0.532, 0.297, 0.9305], ["Al", 0.3172, 0.2766, 0.861], ["O", 0.9314, 0.1853, 0.4847], ["O", 0.128, 0.5406, 0.3035], ["O", 0.2194, 0.104, 0.3717], ["Sc", 0.7826, 0.7035, 0.8718], ["Al", 0.3474, 0.6763, 0.6134], ["Al", 0.9586, 0.3493, 0.7591], ["Sc", 0.2383, 0.8035, 0.8638], ["O", 0.559, 0.962, 0.448], ["O", 0.7456, 0.068, 0.3722], ["O", 0.8384, 0.6099, 0.5447], ["O", 0.9624, 0.3906, 0.252], ["Al", 0.3231, 0.7489, 0.3666], ["O", 0.479, 0.7769, 0.599], ["O", 0.3987, 0.1926, 0.9561], ["Al", 0.2732, 0.8753, 0.1643], ["O", 0.1784, 0.9353, 0.5177], ["Al", 0.9041, 0.0901, 0.3633], ["O", 0.4401, 0.6498, 0.0378], ["O", 0.2595, 0.6296, 0.9032], ["Al", 0.6477, 0.5349, 0.3317], ["O", 0.8103, 0.848, 0.774], ["O", 0.7413, 0.4334, 0.4102], ["O", 0.446, 0.8633, 0.1573], ["Al", 0.3226, 0.13, 0.2427], ["O", 0.1631, 0.1319, 0.6297], ["Al", 0.0962, 0.3081, 0.9546], ["O", 0.3931, 0.1886, 0.5015], ["N", 0.2452, 0.6817, 0.4839], ["Al", 0.18, 0.534, 0.4457], ["N", 0.9523, 0.247, 0.8747], ["O", 0.8294, 0.3234, 0.6753], ["Al", 0.4701, 0.9209, 0.3118], ["O", 0.5066, 0.9846, 0.9815], ["O", 0.2417, 0.7704, 0.689], ["N", 0.0046, 0.4981, 0.746], ["O", 0.8333, 0.3198, 0.0767], ["O", 0.4192, 0.8097, 0.8174], ["N", 0.3439, 0.2898, 0.2471], ["O", 0.3702, 0.0173, 0.6417], ["O", 0.294, 0.7069, 0.2218], ["O", 0.1795, 0.2001, 0.8539], ["Al", 0.8807, 0.7616, 0.5059], ["Al", 0.3561, 0.0467, 0.9834], ["N", 0.9974, 0.7612, 0.6182], ["Al", 0.9747, 0.5882, 0.6273], ["Al", 0.4552, 0.9007, 0.7002], ["O", 0.619, 0.6223, 0.4658], ["Al", 0.7153, 0.981, 0.4965], ["O", 0.2513, 0.4019, 0.4274], ["N", 0.4746, 0.4159, 0.0203], ["N", 0.2577, 0.0408, 0.1232], ["Al", 0.7411, 0.9865, 0.7496], ["O", 0.7336, 0.8252, 0.497], ["O", 0.6288, 0.7436, 0.1559], ["Sc", 0.0053, 0.0388, 0.5786], ["N", 0.0979, 0.2524, 0.1025], ["Al", 0.475, 0.6937, 0.1981], ["Al", 0.7785, 0.7062, 0.1594], ["O", 0.3039, 0.9013, 0.3323], ["O", 0.5288, 0.336, 0.3937], ["Al", 0.1767, 0.0692, 0.7702], ["O", 0.0368, 0.5152, 0.5064], ["O", 0.2132, 0.8239, 0.0341]]}, "run_times": ["r²SCAN and HSE06 on the channel's crystal in our DFT code (4 atoms): 11 s on 16 vCPUs (Intel Xeon).", "melt, quench and vibrations of the glass with PET-MAD, 6 runs (127 atoms): 2,726 to 3,466 s each on 4 vCPUs (AMD EPYC).", "r²SCAN relaxation of the glass in our DFT code, 6 runs (127 atoms): 170 to 368 s each on 16 vCPUs (Intel Xeon).", "levels of the glass in our DFT code, once with HSE06 and twice with dielectric-dependent PBE0, 6 runs (127 atoms): 301 to 495 s each on 16 vCPUs (Intel Xeon).", "melt and quench of the insulator on the channel with PET-MAD, 10 runs (314 atoms): 1,390 to 2,161 s each on 16 vCPUs (AMD EPYC).", "r²SCAN relaxation of the stack in our DFT code, 10 runs (404 atoms): 426 to 884 s each on 16 vCPUs (Intel Xeon)."]}